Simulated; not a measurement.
{"formula": "YFe2Ge2", "space_group": "I4/mmm", "property": "magnetic moments under pressure", "method": {"name": "r²SCAN, from cells of slightly less and more volume with the shape and atoms relaxed, at 0 K", "program": "dft", "known_error": "In our tests of r²SCAN on three strongly magnetic metals, the net moment's fall with pressure was within 12% of the measured one in two of them, but three times too small in YFe₂, and in 29 crystals whose d ln m/d ln V was 1 or more, another meta-GGA found no magnetic order in half, and typically differed by a factor of two in the rest."}, "notes": ["The remaining notes are on the crystal's structure and ground state.", "r²SCAN can give a metal moments that are too large, or that the real one lacks, and can choose the wrong order."], "structure": {"cell": {"a": 3.919, "c": 10.878}, "sites": [["Y", "2a", 0, 0, 0], ["Fe", "4d", 0, 0.5, 0.25], ["Ge", "4e", 0, 0, 0.3857]], "relaxed_in": "r²SCAN", "starting_structure": "a calculated one from the Materials Project"}, "values": {"log_moment_slope_with_log_volume": 0.64, "hydrostatic_bulk_modulus_GPa": 112}, "ground_state": {"method": "r²SCAN", "program": "dft", "energy_above_hull_meV_per_atom": 0, "magnetic_order": "ferromagnetic"}, "notes_on_the_results": {"notes": ["With 2% less and more volume (steps of 0.02 in ln V), and the shape and atoms relaxed, in the same magnetic order, the pressure changes by +2.36 and −2.14 GPa, which is a bulk modulus of 112 GPa. Each 1% of volume changes a by 0.33% and c by 0.34%.", "The integral of the spin density's size, which is 1.24 μB per atom, changes by −1.26% when squeezed and by +1.28% when stretched, so d ln m/d ln V is 0.64. The net moment changes by −0.053 and +0.058 μB per formula unit."]}, "run_times": {"this_property": ["r²SCAN relaxation in a fixed cell, 5 runs (5 atoms, 972 k-points, spin-polarised): from 17 s (1 step) to 32 s (3 steps) on 16 vCPUs (AMD EPYC), summing to 2.2 min."]}}